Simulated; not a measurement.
{"formula": "Rb2SiS3", "space_group": "C2/m", "property": "relaxed structure and formation energy", "method": {"name": "r²SCAN+rVV10", "program": "dft", "known_error": "On compounds with a large volume per atom in our tests, it missed measured formation enthalpies by 0.06 eV per atom and volumes by 1.7% on average. Its competing phases and elements may have used any of our builds. Put on one zero, their energies agreed within 0.13 meV per atom in nine of ten, but about one magnetic run in fifty ended in another state."}, "notes": ["A learned potential took the relaxation's first steps, and DFT finished it. No distortion of lower symmetry was looked for, except any that an order of spins or orbitals brings, so the crystal may be unstable against one.", "The hull is built from a list of measured and predicted phases of these elements, in the same method. Most of those were relaxed by a learned potential and then loosely by DFT, which in a few left the potential's cell as it was.", "A label such as Rb1 counts that element's sites, in the structure's order.", "The formation energy is relative to bcc Rb, diamond Si and orthorhombic S₈.", "The gap in r²SCAN+rVV10 is typically 20 to 30% too narrow, by our tests."], "values": {"formation_energy_eV_per_atom": -1.32, "energy_above_hull_meV_per_atom": 0, "cohesive_energy_eV_per_atom": 3.94, "band_gap_eV": 3.21, "gap_is_direct": false, "least_direct_gap_eV": 3.29, "density_g_per_cm3": 2.82, "volume_Å3_per_atom": 29.02, "magnetic_order": "none", "dimensions_of_bonding": 3, "is_polar": false, "nearest_neighbours_Å": {"Si–S": 2.07, "Rb–S": 3.26}, "neighbours": {"Rb1": "7 S at 3.26 to 3.45 Å", "Rb2": "7 S at 3.34 to 3.76 Å [2 more S at 4.21 Å]", "Si": "4 S (1 at 2.07, 1 at 2.08 and 2 at 2.20 Å) [SiS₄ tetrahedron, angles 95 to 117°]", "S1": "2 Si at 2.20 Å (85° apart) and 4 Rb (2 at 3.45 and 2 at 3.76 Å)", "S2": "1 Si at 2.08 Å and 5 Rb at 3.26 to 3.44 Å", "S3": "1 Si at 2.07 Å and 5 Rb at 3.32 to 3.45 Å"}, "shortest_distances_of_other_pairs_Å": {"Si–Si": 2.99, "Rb–Si": 3.87}, "lowest_mixture_of_other_formulas": [{"formula": "Rb2Si2S5", "space_group": "C2/c", "share_of_atoms": 0.5, "formation_energy_eV_per_atom": -1.181, "structure_is_by_analogy": true}, {"formula": "Rb4SiS4", "space_group": "P-43n", "share_of_atoms": 0.5, "formation_energy_eV_per_atom": -1.381, "structure_is_by_analogy": true}], "energy_above_that_mixture_meV_per_atom": -40}, "measured": ["Measured at 296 K: a = 13.230 Å, b = 6.864 Å, c = 9.530 Å and β = 125.15° (Zeitschrift für Kristallographie - New Crystal Structures 219, 361, 2004; COD 8100236). The relaxed volume is 1.6% smaller. In the measured cell, the relaxed fractional coordinates put every atom within 0.04 Å of its measured place.", "Measured: volume 29.48 Å³/atom (296 K, diffraction)."], "structure": {"cell": {"a": 13.145, "b": 6.821, "c": 9.48, "beta": 124.97}, "sites": [["Rb", "4i", 0.0809, 0, 0.3615], ["Rb", "4i", 0.303, 0, 0.1868], ["Si", "4i", 0.3844, 0, 0.8207], ["S", "4g", 0, 0.2627, 0], ["S", "4i", 0.2106, 0, 0.7773], ["S", "4i", 0.389, 0, 0.6059]], "relaxed_in": "r²SCAN+rVV10", "before_relaxation": {"source": "a measured one from the Crystallography Open Database", "space_group": "C2/m", "cell": {"a": 13.23, "b": 6.864, "c": 9.53, "beta": 125.15}, "sites": [["Rb", "4i", 0.0803, 0, 0.3616], ["Rb", "4i", 0.3058, 0, 0.1881], ["Si", "4i", 0.3845, 0, 0.8217], ["S", "4g", 0, 0.2654, 0], ["S", "4i", 0.2126, 0, 0.7783], ["S", "4i", 0.3878, 0, 0.6079]]}}, "notes_on_the_results": {"notes": ["Through its 4 S, Si shares an edge with 1 Si. That count leaves out Rb.", "Learned potentials relaxed some other structures of this formula and put them higher, and DFT didn't calculate them. The nearest is in space group Cmc2_1, and is estimated to lie about 120 meV per atom higher.", "The relaxed crystal is itself among the listed phases, one from the Materials Project, and the Materials Project or the COD lists a sample in its space group.", "No moments survive from a start with parallel spins.", "The band gap is indirect, from Γ to the zone-boundary point k = (1, 0, −0.5). The least direct gap lies at the zone-boundary point k = (1, 0, −0.5). Here k is in the reciprocal axes of the conventional cell."]}, "run_times": {"relaxation_and_ground_state": ["r²SCAN+rVV10 single point, 2 runs (12 atoms): 7 s (30 k-points, spin-polarised) and 7 s (120 k-points) on 16 vCPUs (Intel Xeon).", "r²SCAN+rVV10 relaxation (12 atoms, 30 k-points, 6 steps): 7 s on 16 vCPUs (Intel Xeon).", "r²SCAN+rVV10 single point with band energies, 2 runs (12 atoms, 36 k-points): 6 s (bands at 11 k-points) and 8 s (bands at 69 k-points) on 16 vCPUs (Intel Xeon).", "Together these used 9.3 vCPU-minutes."]}}